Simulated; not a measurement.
{"series": "Grain boundaries in Pd (fcc): symmetric tilt about [-111]", "what_changes": "the tilt angle, which is 0° on (110)", "about": "These values are gathered from the members' own records, and the series may have further members that aren't given here. A pair of members is compared in the methods that have both. The methods disagree on it if two put it in opposite orders, each by more than any stated margin, and it's otherwise too close to tell if one is within that margin. Signs are counted likewise. A percentage is null where the mean size is within the margin. Agreement between methods doesn't show that they're right.", "quantities": [{"quantity": "the boundary's energy, in J/m²", "methods_and_checks": ["DFT at 0 K in the DFT code, on the lowest form that a search with potentials found, but for any that was set aside. The parted faces keep the boundary's repeat, with no larger reconstruction, and may keep part of the boundary. This sort missed its lab check, of clean boundaries in metals. The median of three of our higher-energy boundaries stood for a polycrystal. The energies were measured hot, and ours are at 0 K. Works of separation are unchecked."], "members": [{"member": "21.8°, Σ21 (541)[-111] symmetric tilt boundary"}, {"member": "27.8°, Σ13 (431)[-111] symmetric tilt boundary"}, {"member": "38.2°, Σ7 (321)[-111] symmetric tilt boundary"}, {"member": "46.8°, Σ19 (532)[-111] symmetric tilt boundary"}, {"member": "60.0°, Σ3 (112)[1-10] symmetric tilt boundary"}]}, {"quantity": "the work of separation, in J/m²", "methods_and_checks": ["DFT at 0 K in the DFT code, on the lowest form that a search with potentials found, but for any that was set aside. The parted faces keep the boundary's repeat, with no larger reconstruction, and may keep part of the boundary. This sort missed its lab check, of clean boundaries in metals. The median of three of our higher-energy boundaries stood for a polycrystal. The energies were measured hot, and ours are at 0 K. Works of separation are unchecked."], "members": [{"member": "21.8°, Σ21 (541)[-111] symmetric tilt boundary"}, {"member": "27.8°, Σ13 (431)[-111] symmetric tilt boundary"}, {"member": "38.2°, Σ7 (321)[-111] symmetric tilt boundary"}, {"member": "46.8°, Σ19 (532)[-111] symmetric tilt boundary"}, {"member": "60.0°, Σ3 (112)[1-10] symmetric tilt boundary"}]}, {"quantity": "the excess volume, in Å³/Å²", "methods_and_checks": ["DFT at 0 K in the DFT code, on the lowest form that a search with potentials found, but for any that was set aside. The parted faces keep the boundary's repeat, with no larger reconstruction, and may keep part of the boundary. This sort missed its lab check, of clean boundaries in metals. The median of three of our higher-energy boundaries stood for a polycrystal. The energies were measured hot, and ours are at 0 K. Works of separation are unchecked."], "members": [{"member": "21.8°, Σ21 (541)[-111] symmetric tilt boundary"}, {"member": "27.8°, Σ13 (431)[-111] symmetric tilt boundary"}, {"member": "38.2°, Σ7 (321)[-111] symmetric tilt boundary"}, {"member": "46.8°, Σ19 (532)[-111] symmetric tilt boundary"}, {"member": "60.0°, Σ3 (112)[1-10] symmetric tilt boundary"}]}]}